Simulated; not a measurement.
{"formula": "NaOsBr6", "space_group": "C2/c", "property": "refractive index and optical absorption", "method": {"name": "r²SCAN+rVV10 by independent particles, moved to HSE06's gap, without excitons, local fields, phonons or spin–orbit coupling", "program": "dft", "known_error": "We have no test on magnets, and in our tests on 54 other crystals with direct gaps over 1.2 eV, it missed the refractive index measured below the gap by 3% on average."}, "notes": ["Spin–orbit coupling, which is left out, may change the gap and this spectrum.", "The onsets share the error of HSE06's gap. In our one test on a magnet of a 4d or 5d metal HSE06's gap was about 2 eV wider than the measured one, and in 44 magnetic insulators of 3d metals it missed by 0.7 eV on average.", "The remaining notes are on the crystal's structure and ground state.", "Without a U, the gap in r²SCAN+rVV10 of a compound with moments on an open d shell can be several times too narrow.", "With spin–orbit coupling a gap in r²SCAN+rVV10 is usually too narrow, so it needn't be nearer the real one than the gap without.", "The magnetic orders were compared without spin–orbit coupling, which is strong on Os, and can change which is lowest.", "r²SCAN+rVV10 can choose the wrong magnetic order, or give one to a crystal that really has none."], "caution": "Some of these results are doubtful; see the notes after them.", "structure": {"cell": {"a": 9.843, "b": 8.152, "c": 11.508, "beta": 79.83}, "sites": [["Na", "4e", 0, 0.0247, 0.25], ["Os", "4c", 0.25, 0.25, 0], ["Br", "8f", 0.0189, 0.3343, 0.096], ["Br", "8f", 0.179, 0.2708, 0.8027], ["Br", "8f", 0.1807, 0.0404, 0.5152]], "relaxed_in": "r²SCAN+rVV10", "starting_structure": "a calculated one from the Alexandria database"}, "values": {"refractive_index_at_long_wavelengths": 2.63, "electronic_permittivity": 6.93, "refractive_index_at_589_nm": 2.5, "refractive_index_at_589_nm_by_polarisation": {"at 21° from a": 2.53, "along b": 2.5, "at 11° from c": 2.59}, "birefringence_at_long_wavelengths": 0.262, "birefringence_at_589_nm": 0.091, "abbe_number": null, "onset_of_direct_absorption_at_1_per_μm_eV": 1.52, "onset_above_band_gap_eV": 0.1, "onset_of_direct_absorption_at_10_per_μm_eV": 1.71, "direct_absorption_at_589_nm_per_μm": 35, "efficiency_of_an_ideal_solar_cell_0.5_μm_thick_by_direct_absorption_percent": 29.5}, "ground_state": {"method": "r²SCAN+rVV10", "program": "dft", "energy_above_hull_meV_per_atom": 12, "magnetic_order": "antiferromagnetic"}, "notes_on_the_results": {"notes": ["Every transition is moved up by 0.74 eV, which makes the least direct gap 1.43 eV, as in HSE06. That is also its band gap, to within 0.02 eV.", "The transition across r²SCAN+rVV10's least direct gap is forbidden or nearly so: its Kane energy 2|p|²/m is under 0.01 eV. The first transition at that point whose mean Kane energy is 1 eV or more lies 2.91 eV higher.", "The polarisations' onsets lie close together: their spread, from where one reaches 1 per μm to where all do, is 0.03 eV.", "Up to 8 eV, the mean ε₂, smoothed by 0.1 eV, has peaks of 11 at 1.9 eV, 4.2 at 4.6 eV and 4.1 at 6.6 eV.", "Light of 589 nm lies above the direct gap, so the index there is the real part of a complex one, which we haven't tested and which can change fast with the wavelength. The mean index doesn't rise from 656 nm to 486, where it is 3.42 and 1.75, so it has no Abbe number.", "Sunlight (AM1.5G) offers 32.2 mA/cm² above the band gap of 1.42 eV, of which a film 500 nm thick on a mirror, with no reflection at its front, absorbs 28.7. With only the radiative loss of a perfect absorber with that gap, a film's efficiency would be 29.5%. That is as uncertain as the absorption near the edge.", "The shift exceeds the gap that it corrects, so the strength of the absorption near the edge is uncertain. Where that absorption is strong, the index is uncertain too, even at long wavelengths. In a magnet one shift for all transitions is crude, and those within an ion's own shell, which colour many such crystals, are missing. If p, d or f levels of Os form a band edge, spin–orbit coupling mixes them, which can brighten a weak or forbidden transition, though not one that parity forbids.", "The remaining notes are on the crystal's structure and ground state.", "The crystal's relaxation moved far from the starting structure.", "The ground state's band edges weren't searched for again with spin–orbit coupling, so its gap with that may be too wide."]}, "run_times": {"this_property": ["HSE06 single point with band energies (32 atoms, 12 k-points, bands at 8 k-points, spin-polarised): 96 s on 32 vCPUs (Intel Xeon).", "r²SCAN+rVV10 single point with independent-particle optics (32 atoms, 48 k-points, 24-point k-mesh for the optics, 314 bands, k·p interpolation between the k-points, spin-polarised): 86 s on 16 vCPUs (AMD EPYC).", "r²SCAN+rVV10 single point with independent-particle optics (32 atoms, 48 k-points, 1 k-point for the optics, 70 empty bands, spin-polarised): 2.6 min on 16 vCPUs (Intel Xeon).", "Together these used 1.9 vCPU-hours."]}}